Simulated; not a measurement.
{"formula": "Sr2CaMoO6", "space_group": "P2_1/c", "property": "point defect", "of": {"defect": "Ca on Mo's site"}, "method": {"name": "r²SCAN supercell at one k-point, searched from several starting structures in PBEsol, corrected for its size, and set against HSE06's band edges", "program": "VASP 6.6.1, with our DFT code for the band edges and the permittivity, and pydefect 0.10.1 for the correction", "known_error": "This sort of defect wasn't checked systematically, but donors' levels deeper than 0.1 eV were 0.4 eV from measured ones on average, and anion vacancies' 0.6 eV; formation energies were 0.5 eV off for Schottky and Frenkel pairs, nearly all in halides, and a like calculation of neutral oxygen vacancies was 0.8 eV off."}, "notes": ["Charges from +4 to −4 were calculated, in a supercell of 80 atoms whose images lie 11.5 Å apart. There, at one mean-value k-point, away from Γ, VASP relaxed 38 defect structures with PBEsol, and then, with r²SCAN, the best at each charge that the defect held. A relaxation stops, often at its first step in the second functional, once it is predicted to gain under 4 meV more in the first or 8 meV in the second, and that gain is counted. One that runs out of steps may have up to 50 meV left. The size correction (after Kumagai and Oba) uses a static permittivity of 21 to 25 by axis.", "This Ca has no valence electron left to give once the defect's charge is −4, so at −2 and 0 the further holes are on the host's atoms. Only the nearest neighbours are listed, so longer bonds may be left out.", "The remaining notes are on the crystal's structure and ground state.", "The gap in r²SCAN is typically 20 to 30% too narrow, by our tests."], "caution": "Some of these results are doubtful; see the notes after them.", "values": {"stable_charges": null, "transition_levels": null, "formation_energy_with_fermi_level_at_valence_band_top_eV": null, "formation_energy_with_fermi_level_in_mid_gap_eV": null}, "structure": {"cell": {"a": 5.749, "b": 5.871, "c": 9.979, "beta": 124.98}, "sites": [["Sr", "4e", 0.2583, 0.044, 0.7486], ["Ca", "2a", 0, 0, 0], ["Mo", "2d", 0.5, 0, 0.5], ["O", "4e", 0.191, 0.0268, 0.2733], ["O", "4e", 0.2714, 0.687, 0.04], ["O", "4e", 0.3644, 0.2322, 0.0475]], "relaxed_in": "r²SCAN", "starting_structure": "a measured one from the Crystallography Open Database"}, "ground_state": {"method": "r²SCAN", "program": "our DFT code", "energy_above_hull_meV_per_atom": 0, "magnetic_order": "none"}, "notes_on_the_results": {"notes": ["The band edges are HSE06's, by our DFT code, 3.8 eV apart. Aligned by the mean electrostatic potential, HSE06's valence-band top lies 0.74 eV below r²SCAN's, and its conduction-band bottom 0.27 eV above r²SCAN's, whose gap is 2.78 eV with the supercell's settings. Unless it is said below, a deep level stays put while those edges move, so its depth changes by that edge's shift.", "The defect's levels aren't settled, since at a charge of +4 the whole cell rearranged. Started from the same rearrangement, the perfect supercell gains nothing that matters in PBEsol, so the rearrangement is the defect's own, and reaches too far for this cell.", "The study goes on without counting those runs of the defect, so none of the numbers below is settled. As the Fermi level rises through the gap, the defect's charge goes from +3 to +1, then 0, then −1, then −2, then −4. (+3/+1) lies 1.09 eV above the valence-band top and 2.69 eV below the conduction-band bottom. It takes more than one electron at once (negative U), and there the charge +2 lies 0.54 eV higher. (+1/0) lies 1.53 eV above the valence-band top and 2.25 eV below the conduction-band bottom. (0/−1) lies 1.54 eV above the valence-band top and 2.25 eV below the conduction-band bottom. (−1/−2) lies 2.01 eV above the valence-band top and 1.77 eV below the conduction-band bottom. (−2/−4) lies 2.55 eV above the valence-band top and 1.23 eV below the conduction-band bottom. It takes more than one electron at once, but there the charge −3 lies 0.01 eV higher with its hole self-trapped (and its self-interaction taken out), so near that a negative U isn't shown.", "At a charge of −4, it has 6 O at 2.24 Å, where Mo had 6 O at 1.92 Å. At a charge of −2, it has 6 O at 2.16 to 2.30 Å, where Mo had 6 O at 1.92 Å, and one O atom has moved 1.1 Å off its site, and two O have formed a bond of 1.49 Å. At a charge of −1, with one unpaired electron and 80% of the atoms' spin on three O, it has 6 O at 2.15 to 2.27 Å, where Mo had 6 O at 1.92 Å, and one O atom has moved 1.1 Å off its site, and two O have formed a bond of 1.49 Å. At a charge of 0, it has 5 O at 2.15 to 2.35 Å, where Mo had 6 O at 1.92 Å (of which 1 O is now 2.78 Å away), and one O atom has moved 2.0 Å off its site, and two O have formed a bond of 1.46 Å. At a charge of +1, with one unpaired electron and 85% of the atoms' spin on three O, it has 5 O at 2.16 to 2.34 Å, where Mo had 6 O at 1.92 Å (of which 1 O is now 2.75 Å away), and one O atom has moved 2.0 Å off its site, and two O have formed a bond of 1.45 Å.", "Formation energy, not settled: 5.88 eV with the Fermi level in mid-gap (2.53 eV at the valence-band top and −0.25 eV at the conduction-band bottom), under the conditions of growth that favour the defect most, with chemical potentials, counted from the elements at 0 K, of −5.34 eV for Ca and −7.69 eV for Mo, in equilibrium with O₂ gas at 1000 K and 1 bar, solid CaO from the Materials Project and solid SrO from the Materials Project. Under the conditions that favour it least, it costs 5.32 eV more. Where the energy is below zero, the defect would form until it had moved the Fermi level.", "At a charge of −2 the defect can capture a hole from the valence-band top, which frees 2.01 eV. Its luminescence isn't settled, since its levels aren't, so these numbers are only for information. The atoms then move, by 2.3 amu^½ Å in mass-weighted distance, and give 0.61 eV to phonons, so the emission peaks at 1.40 eV. Of that relaxation, 0.37 eV is the correction for the cell's size, mostly for the ions' polarisation beyond it. The motion and its forces are only those within the cell. By the forces that set off that motion, the phonons' mean energy is 51 meV, and so the Huang–Rhys factor is 12. That makes the band 0.41 eV wide at half its height in the cold, and 0.48 eV at 300 K. The two states' parabolas cross 0.80 eV up, which is the classical barrier to capture without light. Any error in HSE06's gap passes into these energies.", "At a charge of +4 at least one starting structure didn't settle, or rearranged the whole cell, and is left out.", "These further numbers aren't settled. Another state at a charge of +4 isn't counted, since the whole cell rearranged. If it is counted, then by r²SCAN's own states, at +4, +3, +2, +1, 0, −1, −2, −3 and −4, without the trapped one, (+4/−1) lies 1.55 eV above the valence-band top."]}, "run_times": {"this_property": ["Our DFT code, r²SCAN single point (20 atoms, 36 k-points): 19 s on 4 vCPUs (AMD EPYC).", "Our DFT code, HSE06 single point with band energies (20 atoms, 36 k-points, bands at 6 k-points): 3.0 min on 16 vCPUs (AMD EPYC).", "Our DFT code, r²SCAN single point with band energies (20 atoms, 64 k-points, bands at 4 k-points): 29 s on 4 vCPUs (AMD EPYC).", "Our DFT code, r²SCAN DFPT Γ-point phonons, permittivity and Born charges with their ground state (20 atoms, 60 k-points, further k-points of its own for the field's response): 63 s on 16 vCPUs (AMD EPYC).", "pydefect, finite-size charge corrections, 50 runs: 2 to 4 s each on 4 vCPUs, summing to 2.0 min.", "Its runs, timed or not, include those on the perfect crystal, and any on an element, but not those behind its hull of competing phases."]}}